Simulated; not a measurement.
{"formula": "IrSbSe4", "space_group": "C2/m", "property": "effective masses", "method": {"name": "r²SCAN+rVV10 without spin–orbit coupling or phonons, as the bare bands' conductivity masses, averaged over each edge's carriers at 300 K", "program": "The DFT code and BoltzTraP2 26.3.1", "known_error": "In our tests against HSE06 with spin–orbit coupling, r²SCAN's mean masses were 8% off for the electrons of 12 semiconductors and 13% off for the holes of nine, which were mostly too light."}, "notes": ["The layers lie in the bc plane.", "A carrier's mass is the harmonic mean over directions.", "The distance to the next band is the least at one k-point, among the states within 0.1 eV of the edge.", "Spin–orbit coupling on its heavy atoms can change the masses markedly.", "Coordinates of k are in the reciprocal axes of the conventional cell.", "The remaining notes are on the crystal's structure and ground state.", "Without spin–orbit coupling, a narrow gap in r²SCAN+rVV10 of a compound of Sb, Te, Hg or Tl can be too wide as well as too narrow."], "values": {"electron_mass_mₑ": 0.68, "electron_masses_by_direction_mₑ": {"along b": 0.52, "at 17° from the normal to the ab plane": 0.63, "at 17° from a": 1.2}, "electron_mass_within_layers_mₑ": 0.63, "electron_density_of_states_mass_mₑ": 0.97, "effective_density_of_conduction_states_at_300_K_per_cm3": 2.4e+19, "conduction_bottom_at": "zone-boundary point k = (1, 0, −0.5)", "distance_to_the_next_conduction_band_eV": 0.71, "hole_mass_mₑ": 0.54, "hole_masses_by_direction_mₑ": {"at 9° from the normal to the bc plane": 0.22, "at 9° from c": 1.4, "along b": 2.6}, "hole_mass_within_layers_mₑ": 1.7, "hole_density_of_states_mass_mₑ": 1.3, "effective_density_of_valence_states_at_300_K_per_cm3": 3.8e+19, "valence_top_at": "Γ", "distance_to_the_next_valence_band_eV": 0.3}, "structure": {"cell": {"a": 13.192, "b": 3.764, "c": 6.516, "beta": 117.69}, "sites": [["Ir", "2a", 0, 0, 0], ["Sb", "2d", 0, 0.5, 0.5], ["Se", "4i", 0.1271, 0, 0.8128], ["Se", "4i", 0.3846, 0, 0.742]], "relaxed_in": "r²SCAN+rVV10", "starting_structure": "a calculated one from the Alexandria database"}, "ground_state": {"method": "r²SCAN+rVV10", "program": "dft", "energy_above_hull_meV_per_atom": 0, "magnetic_order": "none"}, "run_times": {"this_property": ["r²SCAN+rVV10 single point with band energies, 2 runs (6 atoms, 160 k-points): 8 s (bands at 1 k-point) and 14 s (bands at 112 k-points) on 4 vCPUs (AMD EPYC).", "r²SCAN+rVV10 single point with band energies, 4 runs (6 atoms, 160 k-points): from 7 s to 11 s (both of those: bands at 320 k-points) on 16 vCPUs (AMD EPYC), summing to 36 s.", "BoltzTraP2, band interpolation and Boltzmann transport (6 atoms, 3 bands, 644 irreducible k-points): 9 s on 4 vCPUs (AMD EPYC).", "Together these used 12 vCPU-minutes."]}}